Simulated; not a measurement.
{"formula": "Li4Tm3YS8", "space_group": "R-3m", "property": "refractive index and optical absorption", "method": {"name": "r²SCAN by independent particles, moved to HSE06's gap, without excitons, local fields, phonons or spin–orbit coupling", "program": "our DFT code", "known_error": "We have no test with 4f electrons held in the core, and in our tests on 54 other crystals with direct gaps over 1.2 eV, it missed the refractive index measured below the gap by 3% on average."}, "notes": ["The 4f electrons of Tm are held in the core, so every transition from or to them is missing, and the real crystal can absorb light below these onsets.", "The onsets share the error of HSE06's gap. In our tests on six semiconductors with 4f electrons in the core, HSE06's gap was narrower than the measured one, mostly an edge of absorption, by 0.35 eV on average and by up to 0.6.", "The remaining notes are on the crystal's structure and ground state.", "Tm is calculated as trivalent, with its 4f electrons held in the core, so their moment and levels are left out. Its PAW file is pslibrary's, regenerated with an added f projector that was set by agreement with VASP.", "Tm's empty 4f level may really lie below the conduction band, and narrow the gap.", "The gap in r²SCAN is usually too narrow, unless a real 4f level lies inside it."], "values": {"refractive_index_at_long_wavelengths": 2.31, "electronic_permittivity": 5.36, "refractive_index_at_589_nm": 2.43, "refractive_index_at_589_nm_by_polarisation": {"across c": 2.46, "along c": 2.35}, "birefringence_at_long_wavelengths": 0.092, "birefringence_at_589_nm": 0.114, "abbe_number": 16, "onset_of_direct_absorption_at_1_per_μm_eV": 3.99, "onset_above_band_gap_eV": 1.05, "onset_of_direct_absorption_at_10_per_μm_eV": 4.05, "direct_absorption_at_589_nm_per_μm": 0, "efficiency_of_an_ideal_solar_cell_0.5_μm_thick_by_direct_absorption_percent": 0.1}, "structure": {"cell": {"a": 7.723, "c": 18.465}, "sites": [["Li", "3a", 0, 0, 0], ["Li", "9e", 0.5, 0, 0], ["Tm", "9d", 0.5, 0, 0.5], ["Y", "3b", 0, 0, 0.5], ["S", "6c", 0, 0, 0.2488], ["S", "18h", 0.1649, 0.8351, 0.084]], "relaxed_in": "r²SCAN", "starting_structure": "a calculated one from the Alexandria database"}, "ground_state": {"method": "r²SCAN", "program": "our DFT code", "energy_above_hull_meV_per_atom": 1, "magnetic_order_without_4f_moments": "none"}, "notes_on_the_results": {"notes": ["Every transition is moved up by 0.52 eV, which makes the least direct gap 2.95 eV, as in HSE06. That is also its band gap, to within 0.02 eV. The calculated cell is nearly 4 copies of a smaller one, whose bands it folds together, so the least direct gap here may be an indirect gap of that smaller cell.", "The transition across r²SCAN's least direct gap, at Γ in this cell's folded zone, is forbidden or nearly so: its Kane energy 2|p|²/m is under 0.01 eV. The first transition at that point whose mean Kane energy is 1 eV or more lies 1.08 eV higher.", "Direct absorption that is under 1 per μm, but can still matter in a thick piece, begins at the least direct gap of 2.95 eV.", "The polarisations' onsets lie close together: their spread, from where one reaches 1 per μm to where all do, is 0.02 eV.", "Up to 10 eV, the mean ε₂, smoothed by 0.1 eV, has peaks of 9.8 at 4.7 eV and 9.7 at 7.1 eV.", "Sunlight (AM1.5G) offers 2.2 mA/cm² above the band gap of 2.94 eV, of which a film 500 nm thick on a mirror, with no reflection at its front, absorbs 0.0. With only the radiative loss of a perfect absorber with that gap, a film's efficiency would be 0.1%."]}, "run_times": {"this_property": ["Our DFT code, HSE06 single point with band energies (16 atoms, 3×3×3 k-mesh, bands at 3 k-points): 89 s on 16 vCPUs (Intel Xeon).", "Our DFT code, r²SCAN single point with independent-particle optics (16 atoms, 4×4×4 k-mesh, 134 bands, k·p interpolation between the k-points): 3.8 min on 4 vCPUs (Intel Xeon).", "Our DFT code, r²SCAN single point with independent-particle optics (16 atoms, 4×4×4 k-mesh, 1 k-point for the optics, 46 empty bands): 33 s on 4 vCPUs (Intel Xeon).", "Together these used 41 vCPU-minutes."]}}